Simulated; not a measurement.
{"formula": "Cd2TeSe", "space_group": "P3m1", "property": "spin–orbit splittings at the band edges", "method": {"name": "r²SCAN with spin–orbit coupling", "program": "dft", "known_error": "In our tests on 11 semiconductors with no atom heavier than tellurium, r²SCAN's split-off energies were typically 5% under the measured ones (in Carrier and Wei, arXiv:cond-mat/0403409), while its gaps are usually too narrow, and its spin splittings have had only one test against measurement (Sakano et al., arXiv:1205.3005)."}, "notes": ["The bands, and so the gap, were made self-consistent with spin–orbit coupling, with no atom moved.", "The remaining notes are on the crystal's structure and ground state.", "Without spin–orbit coupling, a narrow gap in r²SCAN+rVV10 of a compound of Sb, Te, Hg or Tl can be too wide as well as too narrow.", "With spin–orbit coupling a gap in r²SCAN+rVV10 is usually too narrow, so it needn't be nearer the real one than the gap without."], "caution": "Some of these results are doubtful; see the notes after them.", "values": {"r²SCAN_gap_without_the_coupling_eV": 0.69, "r²SCAN_gap_with_the_coupling_eV": 0.44, "valence_top_at": "Γ", "conduction_bottom_at": "Γ", "valence_spin_splitting_meV": 0, "valence_spin_splitting_coefficient_α_eV_Å": "under 0.05", "conduction_spin_splitting_meV": 0, "conduction_spin_splitting_coefficient_α_eV_Å": 0.16}, "structure": {"cell": {"a": 4.459, "c": 7.303}, "sites": [["Cd", "1a", 0, 0, 0], ["Cd", "1b", "1/3", "2/3", 0.4678], ["Te", "1a", 0, 0, 0.613], ["Se", "1b", "1/3", "2/3", 0.1059]], "relaxed_in": "r²SCAN+rVV10", "starting_structure": "a calculated one from the Materials Project"}, "ground_state": {"method": "r²SCAN+rVV10", "program": "dft", "energy_above_hull_meV_per_atom": 21, "magnetic_order": "none"}, "notes_on_the_results": {"notes": ["r²SCAN's gap with the coupling, 0.44 eV, is well under HSE06's with spin–orbit coupling, 0.78, which can make the spin splittings many times too large.", "Without the coupling, the valence edge at Γ has three levels within 364 meV. With it, the second pair of levels there lies 279 meV lower than the first, and the third 869 meV lower. The closest fit to one threefold level has a split-off energy of 661 meV. That doesn't count as a value, since levels so far apart may be unrelated, and fit by chance.", "Without the coupling, the conduction edge isn't a threefold level that lies clear of the other bands, so it gets no split-off energy.", "Spins at the valence edge: the band's two branches lie within 1 meV of each other. Near Γ they have no splitting that is linear in k, or one with a coefficient under 0.05 eV Å.", "Spins at the conduction edge: the band's two branches lie within 1 meV of each other. Near Γ they part by 2αk, with a linear coefficient α of 0.16 eV Å across [0 0 1] and next to nothing along it. The spins circle round the point at right angles to k, in Rashba's pattern. Their component along any one axis makes up at most 50% of their squared length, with each direction of k weighted by its splitting squared. By the same measure, Rashba's pattern makes up 100%.", "The remaining notes are on the crystal's structure and ground state.", "Another structure of this formula, one from the Materials Project in space group P-4m2, lies 6 meV per atom below the crystal."]}, "run_times": {"this_property": ["r²SCAN single point, 2 runs (4 atoms): 4 s (100 k-points) and 7 s (375 k-points) on 4 vCPUs (AMD EPYC).", "r²SCAN single point with band energies, 2 runs (4 atoms, 240 k-points): 5 s (bands at 3 k-points) and 13 s (bands at 139 k-points) on 4 vCPUs (AMD EPYC).", "r²SCAN+SOC single point with band energies (4 atoms, 144 k-points, with a search for the band edges over many further k-points): 12 s on 16 vCPUs (AMD EPYC).", "Together these used 5.1 vCPU-minutes."]}}